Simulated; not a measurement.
{"formula": "Na2Al2Si3O10", "space_group": "C2", "property": "large polarons", "method": {"name": "r²SCAN, by Fröhlich's model and Feynman's solution of it, from the band masses, the Born charges and the vibrations at Γ", "program": "dft", "known_error": "In our tests on six simple semiconductors and halides, the electrons' coupling lay within 20% of the value that follows from measurements in five (listed by Devreese, arXiv:cond-mat/0004497) and was half of it in CuCl (whose measured phonon we took from memory), and holes, edges of d or f bands and compounds of Pb, Bi or Po weren't tested."}, "notes": ["Masses are in electron masses, at the polar phonons' energy from each band edge, and α is the Fröhlich coupling. The model leaves out short-range forces, which can trap a carrier whatever its α.", "The remaining notes are on the crystal's structure and ground state.", "The gap in r²SCAN is typically 20 to 30% too narrow, by our tests."], "caution": "Some of these results are doubtful; see the notes after them.", "values": {"electron_frohlich_coupling": 3.5, "electron_polaron_binding_meV": 189, "electron_polaron_mass_m_e": 1.0, "hole_frohlich_coupling": 23.0, "hole_polaron_binding_meV": null, "hole_polaron_mass_m_e": null, "mean_longitudinal_polar_phonon_meV": 51}, "structure": {"cell": {"a": 15.98, "b": 6.397, "c": 11.483, "beta": 133.7}, "sites": [["Na", "4c", 0.1178, 0, 0.3588], ["Na", "4c", 0.2486, 0.2854, 0.8609], ["Al", "4c", 0.0987, 0.5161, 0.2221], ["Al", "4c", 0.1312, 0.763, 0.7177], ["Si", "2a", 0, 0.9003, 0], ["Si", "2b", 0, 0.1468, 0.5], ["Si", "4c", 0.0943, 0.5193, 0.4637], ["Si", "4c", 0.1264, 0.2734, 0.0223], ["O", "4c", -0.0058, 0.7119, 0.6455], ["O", "4c", 0.0313, 0.2878, 0.4148], ["O", "4c", 0.0449, 0.4479, 0.8873], ["O", "4c", 0.0603, 1.0421, 0.9553], ["O", "4c", 0.1008, 0.7662, 0.1597], ["O", "4c", 0.1146, 1.0166, 0.645], ["O", "4c", 0.1537, 0.3272, 0.1829], ["O", "4c", 0.1585, 0.5529, 0.6486], ["O", "4c", 0.1777, 0.5093, 0.4298], ["O", "4c", 0.249, 0.2538, 0.0709]], "relaxed_in": "r²SCAN", "starting_structure": "a calculated one from the Materials Project"}, "ground_state": {"method": "r²SCAN", "program": "dft", "energy_above_hull_meV_per_atom": 45, "magnetic_order": "none"}, "notes_on_the_results": {"notes": ["ε∞ is 2.39 and ε₀ is 7.56, and 1/ε∞ − 1/ε₀, as a mean over directions, is 0.285. The longitudinal polar modes that screen most lie between 18 and 139 meV. One mean stands for them only roughly.", "Electrons, at Γ: the conductivity mass is 0.47, and α uses ⟨√m⟩² = 0.47. Summed over the polar modes, α is 3.50, and with a mean phonon of 51 meV the length √(ħ/2mω) is 12.5 Å. The polaron is bound by 189 meV, and its mass is 1.0.", "Holes, at Γ: the conductivity mass is 15, and α uses ⟨√m⟩² = 20. Summed over the polar modes, α is 22.96, and with a mean phonon of 51 meV the length √(ħ/2mω) is 1.9 Å. The polaron is bound by 3010 meV, and its mass is 130000. With the band's anisotropy, the coupling is taken to add to the polaron's mass as α = 26.43 would in a round band. By direction and band, the masses run from about 8.7 to 39 or more, so one mass stands for them only roughly. The polaron's binding and mass count as no value, since so strongly coupled a carrier may well trap itself and hop, which a large polaron's model doesn't describe.", "The remaining notes are on the crystal's structure and ground state.", "Learned potentials relaxed some other structures of this formula and put them higher, and DFT didn't calculate them, so one may still be lower."]}, "run_times": {"this_property": ["r²SCAN DFPT Γ-point phonons, permittivity and Born charges with their ground state (34 atoms, 24 k-points, further k-points of its own for the field's response): 2.0 min on 16 vCPUs (Intel Xeon).", "r²SCAN single point with band energies, 3 runs (34 atoms, 24 k-points): from 12 s (bands at 17 k-points) to 48 s (bands at 105 k-points) on 16 vCPUs (Intel Xeon), summing to 72 s.", "Together these used 51 vCPU-minutes."]}}